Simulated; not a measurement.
{"property": "migration barrier, by several methods", "host": "ZnSe", "host_structure": "zinc-blende", "defect": "interstitial K", "charge": 1, "unpaired_electrons": 0, "definition": "The highest point of the lowest path that was found on which the guest can travel without end in at least one direction, counted from the defect's lowest form (a form is a relaxed local minimum), at a fixed charge and spin. As for diffusion in equilibrium, the path needn't pass through that form, though a guest that starts there has to get out of it first. The guest may take a host atom's site while that atom stays beside it (within 3.3 Å for the lowest form, unless the path has a lower one, and about 4.7 Å on the way, or 0.3 Å more in the larger cell). It leaves out the energy to form the defect, and any trapping at others. That path is r²SCAN's, for travel in all three dimensions. Only this charge was tried. It needn't be the stable one at a given Fermi level.", "in_every_method": "The structures are r²SCAN's, in fixed supercells on the host's r²SCAN lattice, and the other methods' values are at those. A method shares the doubts of those that it builds on. There is no zero-point, thermal or spin–orbit term, and the two functionals have no added dispersion term. The values are for supercells with no spin polarisation, and a state with opposite moments on two parts of the defect can be lower. A charged cell has a uniform background, and no correction, which would nearly cancel in a barrier.", "check_against_measurements": "Only the two functionals were set against measurements of anything like this defect. The search can miss a lower form or path, which no later method would mend, and a measured barrier can include trapping or be along a harder direction.", "methods": [{"method": "r²SCAN", "program": "dft", "how": "Plane-wave PAW DFT, on the host's r²SCAN lattice, with the supercell fixed and all atoms free. Forms were relaxed from many starts and joined by climbing-image elastic bands, in r²SCAN at 420 eV, in 64 sites with 2×2×2 k-points. The search then went on from its low forms and hops in 128 sites with one mean-value k-point. In all it took 39 relaxations and 13 bands in r²SCAN. r²SCAN's barrier is from single points on the deciding structures, at 520 eV with 2×2×2 k-points. Those runs were made earlier, and aren't among the times below.", "known_error": "It missed 10 loosely measured barriers of interstitials, most in nitrides, by 0.43 eV on average (at worst 1.15 too low).", "barrier_eV": 0.7}, {"method": "HSE06", "program": "dft", "how": "r²SCAN's value, plus the change from r²SCAN to HSE06 in self-consistent single points, in 64 sites at 520 eV with 2×2×2 k-points.", "known_error": "With its own structures it did about as well as r²SCAN on those.", "barrier_eV": 0.67}, {"method": "RPA+ on r²SCAN's orbitals", "program": "dft", "how": "r²SCAN's value, plus the change from r²SCAN to exact exchange with random-phase correlation and a local short-range correction, evaluated once on r²SCAN's orbitals. That is for the whole cell of 64 sites at 500 eV, without the cores' correlation, at the one k-point (½, ½, 0).", "known_error": "It wasn't checked on this sort of defect, and was no nearer than r²SCAN to other guests' measured barriers. Another k-point moved its change by up to 0.24 eV in a test with a small gap, and by 0.03 or less in four others.", "barrier_eV": 0.71, "each_run_with_its_scf": ["30.9 minutes on 32 vCPUs, with 25 GiB", "37.7 minutes on 32 vCPUs, with 25 GiB"]}, {"method": "RPA+ on HSE06's orbitals", "program": "dft", "how": "HSE06's value, plus the change from HSE06 to exact exchange with random-phase correlation and a local short-range correction, evaluated once on HSE06's orbitals. That is for the whole cell of 64 sites at 500 eV, without the cores' correlation, at the one k-point (½, ½, 0).", "known_error": "It wasn't checked on this sort of defect, and was no nearer than r²SCAN to other guests' measured barriers. Other k-points moved its change by up to 0.05 eV in five hops in Si and Ge.", "barrier_eV": 0.71, "each_run_with_its_scf": ["41.8 minutes on 32 vCPUs, with 33 GiB", "42.1 minutes on 32 vCPUs, with 33 GiB"]}, {"method": "CCSD(T) embedded in RPA+", "program": "dft", "how": "The value in RPA+ on HSE06's orbitals, plus the change when coupled cluster with singles, doubles and perturbative triples replaces it for a region around the defect, in the same cell and at the same k-point. It keeps about 8 to 11 virtual natural orbitals for each occupied one, with an MP2 correction for more. The rest of the crystal stays in RPA+.", "known_error": "It wasn't checked on this sort of defect, and was no nearer than r²SCAN to other guests' measured barriers. A larger region or more virtual orbitals moved it by up to 0.03 eV in five simple closed-shell hops.", "why_null": "It wasn't run, since a region of whole shells, with all the nearest neighbours of the atoms that change, would have over about 48 occupied orbitals, the limit that was set for these machines' memory.", "barrier_eV": null}], "structures": {"about": "r²SCAN's places in the smaller cell, in Å, of the atoms near the change, at the minimum and then at the saddle, where like atoms are paired by nearness. The saddle needn't lie beside the minimum, so the arrows needn't show a single hop, and an atom's periodic image may be nearer to the guest than the place that is shown.", "unit_cell_ang": [[5.666, 0.0, 0.0], [0.0, 5.666, 0.0], [0.0, 0.0, 5.666]], "supercell_ang": [[0.0, -11.332, 0.0], [-11.332, 0.0, 0.0], [0.0, 0.0, -11.332]], "atoms": ["K 0.00 0.00 0.00 → 0.31 1.05 1.78", "Zn 1.59 1.59 1.58 → 2.30 2.41 0.42", "Se 0.00 0.00 2.92 → -0.69 -0.76 3.59", "Se 2.94 2.94 2.94 → 2.84 2.85 2.78", "Zn 1.44 -1.44 4.28 → 1.43 -1.55 4.38", "Zn -1.44 1.44 4.28 → -1.58 1.32 4.46", "Zn -1.59 -1.58 1.59 → -1.58 -1.63 1.51", "Se 2.92 0.00 0.00 → 2.84 0.05 -0.02", "Se 0.00 2.91 0.00 → 0.03 3.10 -0.27", "Zn 1.58 -1.60 -1.58 → 1.38 -1.40 -1.45", "Zn -1.59 1.59 -1.59 → -1.39 1.42 -1.50", "Se 0.00 0.00 -2.92 → 0.00 0.00 -2.88", "Se -2.92 0.00 0.00 → -2.74 0.01 0.03", "Se 0.00 -2.92 0.00 → 0.00 -2.81 0.03", "Zn 4.28 1.44 -1.44 → 4.33 1.40 -1.47", "Zn 4.29 4.29 1.40 → 4.33 4.30 1.43", "Zn 1.44 4.28 -1.44 → 1.53 4.47 -1.64", "Se 0.00 -2.84 5.67 → 0.03 -2.98 5.81"]}, "run_times": ["r²SCAN single point, in the DFT code, 2 runs (65 atoms): 32 s each on 16 vCPUs (AMD EPYC).", "HSE06 single point, in the DFT code, 2 runs (65 atoms): 181 to 213 s each on 16 vCPUs (AMD EPYC).", "RPA+ single point on r²SCAN's orbitals, in the DFT code, 2 runs (65 atoms): 1,857 to 2,263 s each on 32 vCPUs (AMD EPYC).", "RPA+ single point on HSE06's orbitals, in the DFT code, 2 runs (65 atoms): 2,506 to 2,530 s each on 32 vCPUs (AMD EPYC)."]}